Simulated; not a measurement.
{"formula": "SrYGe3", "space_group": "Cmcm", "property": "plasma frequency and Fermi velocity", "method": {"name": "r²SCAN", "program": "The DFT code and BoltzTraP2 26.3.1", "known_error": "In our tests on 28 metals, its plasma frequencies missed the measured ones by 13% in the median and were mostly too high, most of all in the magnets Fe and FeSn, at 1.7 and 2.6 times the measured."}, "notes": ["BoltzTraP2 interpolated the bands from 1036 irreducible k-points. The sums over the Fermi surface are at 300 K, without spin–orbit coupling. The plasma frequency is Drude's, unscreened. All electrons are taken to have one mean free path λ, which isn't calculated. Correlations that make electrons heavier are left out."], "values": {"plasma_frequency_eV": 2.86, "rms_fermi_velocity_1e5_m_per_s": 4.18, "resistivity_times_mean_free_path_1e-16_ohm_m2": 28.6, "lowest_plasma_frequency_eV": 2.11, "highest_plasma_frequency_eV": 3.76, "resistivity_times_mean_free_path_along_best_axis_1e-16_ohm_m2": 17.2, "resistivity_times_mean_free_path_along_worst_axis_1e-16_ohm_m2": 50.3}, "structure": {"cell": {"a": 4.479, "b": 27.226, "c": 4.031}, "sites": [["Sr", "4c", 0, 0.0753, 0.25], ["Y", "4c", 0, 0.7975, 0.25], ["Ge", "4c", 0, 0.3705, 0.25], ["Ge", "4c", 0, 0.4737, 0.25], ["Ge", "4c", 0, 0.6899, 0.25]], "relaxed_in": "r²SCAN", "starting_structure": "a calculated one from the Alexandria database"}, "ground_state": {"method": "r²SCAN", "program": "dft", "energy_above_hull_meV_per_atom": 49, "magnetic_order": "none"}, "notes_on_the_results": {"notes": ["The plasma frequency is 3.76 eV along c, 2.44 along a and 2.11 along b, with a root mean square of 2.86. On their own k-mesh, these sums have 0.44 states per eV and atom at the Fermi level.", "The resistivity times λ is 17.2 × 10⁻¹⁶ Ω m² along c, 37.2 along a and 50.3 along b, with a harmonic mean of 28.6."]}, "run_times": {"this_property": ["r²SCAN single point with band energies, 7 runs (10 atoms, 168 k-points): from 10 s (bands at 65 k-points) to 41 s (bands at 1,036 k-points) on 16 vCPUs (AMD EPYC), summing to 2.7 min.", "BoltzTraP2, band interpolation and Boltzmann transport, 4 runs (10 atoms, 6 bands): from 3 s (65 irreducible k-points) to 7 s (1,036 irreducible k-points) on 4 vCPUs (AMD EPYC), summing to 16 s.", "Together these used 44 vCPU-minutes."]}}